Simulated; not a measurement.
{"reaction": "SnH3(CF3) → SnH2 + CHF3", "what": "Reductive elimination of H–CF3 from trihydrido(trifluoromethyl)tin, in the gas", "ligands": {"CF3": "trifluoromethyl"}, "about": "Each species is calculated as one uncharged molecule in vacuum, in its lowest form found, whatever its form in a real solid, liquid or vapour. Molecules are chosen to fill series, and some have never been made.", "series": ["Reductive elimination of H–CF3 from MH3(CF3), in the gas", "Reductive elimination of H–X from SnH3X, in the gas"], "method": {"program": "The DFT code, in Gaussian basis sets, with all electrons and scalar relativity (X2C).", "structures": "Shapes, conformers and spins were searched with the learned potential OrbMol-v2. The lowest few of each spin were then relaxed in PBE0-D3(BJ), which also gave the harmonic vibrations. That used x2c-TZVPPall on C and H, and the energies' basis on other atoms.", "energies": "Single points on those structures, each with a search for lower electronic states, in x2c-TZVPPall (quadruple zeta from K on) with added diffuse functions, and with no counterpoise correction. Open shells are unrestricted, and so is a singlet where that lowers it. Each species has the spin that is lowest in ωB97M-V, which is the main method. ωB97M(2) is a double hybrid.", "CCSD(T)": "On restricted Hartree–Fock orbitals, in x2c-TZVPPall, plus MP2's change on going to x2c-QZVPPall with added diffuse functions. Hf to Hg instead have cc-pwCVTZ-PP and cc-pwCVQZ-PP, with core potentials. The valence is correlated, with any shells just under it, and the rest is frozen. It isn't extrapolated to a complete basis.", "thermal_terms": "An ideal gas at 1 bar, of rigid rotors with PBE0-D3(BJ)'s unscaled harmonic vibrations. The entropy of modes under about 100 cm⁻¹ is damped by Grimme's formula. Only one conformer counts, so entropies and free energies of floppy molecules are rough. All the methods share these terms, and the spin–orbit shift.", "charges_and_bond_orders": "Intrinsic charges and spin populations come from the DFT code's own form of intrinsic atomic orbitals, and bond orders are Wiberg–Mayer indices in similar orbitals.", "spin_orbit_coupling": "Its shift is that of self-consistent two-component PBE0, in a triple-zeta basis with spin–orbit core potentials on heavy atoms. A light degenerate radical has its first-order lowering instead, and a free F, Cl or Br atom has its hydride's shift plus that lowering (an atom's from the DFT code's built-in PBE atom)."}, "check_against_measurements": "This reaction counts as unchecked, as the check had too few cases like it. On 16 measured enthalpies of reductive elimination (of H2, CH4, SiH4 or a halogen, mostly from groups 13 and 14), ωB97M-V is off by a mean of 11 kJ/mol (3.7%), and passes the marks that were set beforehand.", "check_of_the_search": "Of 139 random reactions that were searched again, with 2.5 times the effort and other random starts, 0 of 263 species and 2 of 32 saddles came out over 4 kJ/mol lower. The largest fall in a barrier was 41 kJ/mol (13%). The reaction enthalpies moved by a mean of 0.1 kJ/mol (0.04%). That leaves out 1 whose repeat hadn't ended.", "products_less_reactants": {"enthalpy_at_298_K_kJ_per_mol": {"ωB97M-V": 40.9, "PBE0-D3(BJ)": 41.0, "r²SCAN-D4": 49.0, "ωB97M(2)": 40.3, "CCSD(T)": 30.4}, "agreement": "The 5 values agree on its sign. They span 19 kJ/mol, or 46% of ωB97M-V's.", "its_parts_kJ_per_mol": {"ωB97M-V electronic energy": 36.7, "spin–orbit shift": -1.1, "PBE0-D3(BJ) zero-point energy": 3.8, "heating to 298 K": 1.4}, "PBE0-D3(BJ)_entropy_at_298_K_J_per_mol_K": 149, "ωB97M-V_Gibbs_energy_at_1_bar_kJ_per_mol": {"298 K": -3, "500 K": -34, "700 K": -62}, "D3(BJ)_dispersion's_part_of_PBE0's_value_kJ_per_mol": 5.6}, "barrier": {"path": "One step, in the reactant's spin, in which a hydrogen moves from the centre to the ligand, which leaves. No other mechanism was searched, and one may be faster.", "search": "It's the lowest found in 16 tries with the learned potential OrbMol-v2, refined in PBE0-D3(BJ). It was followed downhill to both sides in PBE0-D3(BJ) too.", "check_against_measurements": "This reaction counts as unchecked, as the check had too few cases like it. A check on 9 measured activation energies (of β-hydride elimination from alkyls of B, Al and Ga, and of the decay of SiH4, Si2H6 and GeH4) missed its marks, as only 5 gave a saddle in PBE0. With ωB97M-V added for such saddles, 9 of the same cases give one, and ωB97M-V is off by a mean of 10 kJ/mol (6.3%), and most on Si2H6, whose saddle lies under its products. Its changes between like molecules are 83% off, and too few are clear for a verdict.", "from_the_separate_reactants_to_the_saddle_without_tunnelling": {"enthalpy_at_298_K_kJ_per_mol": {"ωB97M-V": 240.3, "PBE0-D3(BJ)": 218.8, "r²SCAN-D4": 202.3, "ωB97M(2)": 240.2, "CCSD(T)": 220.3}, "agreement": "The 5 values agree on its sign. They span 38 kJ/mol, or 16% of ωB97M-V's.", "its_parts_kJ_per_mol": {"ωB97M-V electronic energy": 245.8, "spin–orbit shift": -0.2, "PBE0-D3(BJ) zero-point energy": -5.1, "heating to 298 K": -0.2}, "PBE0-D3(BJ)_entropy_at_298_K_J_per_mol_K": 11, "ωB97M-V_Gibbs_energy_at_1_bar_kJ_per_mol": {"298 K": 237, "500 K": 235, "700 K": 234}, "D3(BJ)_dispersion's_part_of_PBE0's_value_kJ_per_mol": -0.5}, "saddle_in_PBE0-D3(BJ)": {"imaginary_wavenumber_cm⁻¹": 1038, "breaking": [{"bond": "Sn–H", "length_Å": 1.721, "order": 0.71}, {"bond": "Sn–C", "length_Å": 2.614, "order": 0.65}], "forming": [{"bond": "C–H", "length_Å": 1.717, "order": 0.2}], "moving_hydrogen's_intrinsic_charge_e": 0.02, "centre's_intrinsic_charge_e": 0.34, "atoms_Å": "Sn 0.000 0.000 0.000; H -1.657 -0.274 0.358; H 0.831 0.165 1.493; H 0.135 1.479 -0.868; F 0.477 3.349 0.306; C -0.576 2.534 0.284; F -1.139 2.572 1.494; F -1.465 3.010 -0.587"}}, "rates": {"method": "Transition-state theory for this one path, with no tunnelling or recrossing. It's capped where the step or its reverse would outrun the collisions of hard spheres 5 Å across. It's the forward rate alone, in the high-pressure limit, so a small molecule at a reactor's pressure can be far slower, and a surface far faster. The rates aren't checked against measurements, and an error of 10 kJ/mol changes one 8-fold at 300 °C. The methods share their entropies, whose error can be tenfold too, and isn't in the spread.", "200 °C": {"log10_of_the_rate_per_s": {"ωB97M-V": -13.0, "PBE0-D3(BJ)": -10.6, "r²SCAN-D4": -8.8, "ωB97M(2)": -13.0, "CCSD(T)": -10.8}, "spread_across_methods_in_powers_of_ten": 4.2, "in_ωB97M-V": {"set_by": "the saddle", "ΔH_kJ_per_mol": 239, "log10_of_the_prefactor_of_exp(−ΔH/RT)_per_s": 13.4}}, "300 °C": {"log10_of_the_rate_per_s": {"ωB97M-V": -8.3, "PBE0-D3(BJ)": -6.3, "r²SCAN-D4": -4.8, "ωB97M(2)": -8.3, "CCSD(T)": -6.5}, "spread_across_methods_in_powers_of_ten": 3.5, "in_ωB97M-V": {"set_by": "the saddle", "ΔH_kJ_per_mol": 239, "log10_of_the_prefactor_of_exp(−ΔH/RT)_per_s": 13.5}}, "400 °C": {"log10_of_the_rate_per_s": {"ωB97M-V": -5.0, "PBE0-D3(BJ)": -3.3, "r²SCAN-D4": -2.1, "ωB97M(2)": -5.0, "CCSD(T)": -3.5}, "spread_across_methods_in_powers_of_ten": 2.9, "in_ωB97M-V": {"set_by": "the saddle", "ΔH_kJ_per_mol": 238, "log10_of_the_prefactor_of_exp(−ΔH/RT)_per_s": 13.5}}}, "species": [{"species": "SnH3(CF3)", "name": "trihydrido(trifluoromethyl)tin", "formula": "CH3F3Sn", "spin": "singlet", "starts_relaxed": {"by the learned potential": 16, "by DFT, until clearly higher": 3}, "in_PBE0-D3(BJ)": {"bonds_to_the_centre": [{"ligand": "H", "count": 3, "distances_Å": {"Sn–H": 1.701}, "bond_order": 0.95, "relaxed_force_constant_N_per_m": 227, "ligand's_intrinsic_charge_e": -0.12}, {"ligand": "CF3", "count": 1, "distances_Å": {"Sn–C": 2.206}, "bond_order": 0.81, "relaxed_force_constant_N_per_m": 192, "ligand's_intrinsic_charge_e": -0.29}], "angles_degrees": {"C–Sn–H": [107], "H–Sn–H": [112]}, "centre's_charge_e": {"intrinsic": 0.67, "Bader": 1.45}, "dipole_moment_D": 2.39, "highest_filled_level_eV": -8.89, "orbital_gap_eV": 8.44, "zero_point_energy_kJ_per_mol": 88.2, "entropy_at_298_K_J_per_mol_K": 340, "strongest_harmonic_infrared_bands_[cm⁻¹,km/mol]": [[663, 187], [710, 83], [1119, 418], [1165, 268], [1979, 279]], "atoms_Å": "Sn 0.000 0.000 0.000; H -1.448 -0.859 0.240; H 1.187 -0.424 1.142; H 0.570 -0.146 -1.595; F 0.620 2.917 0.155; C -0.462 2.134 0.320; F -0.925 2.371 1.561; F -1.399 2.583 -0.535"}}, {"species": "SnH2", "name": "tin dihydride", "formula": "H2Sn", "spin": "singlet", "spins_tried": ["singlet", "triplet"], "starts_relaxed": {"by the learned potential": 18, "by DFT, until clearly higher": 6}, "in_PBE0-D3(BJ)": {"bonds_to_the_centre": [{"ligand": "H", "count": 2, "distances_Å": {"Sn–H": 1.774}, "bond_order": 0.97, "relaxed_force_constant_N_per_m": 176, "ligand's_intrinsic_charge_e": -0.16}], "angles_degrees": {"H–Sn–H": [91]}, "centre's_charge_e": {"intrinsic": 0.32, "Bader": 0.84}, "dipole_moment_D": 0.67, "highest_filled_level_eV": -6.62, "orbital_gap_eV": 3.63, "zero_point_energy_kJ_per_mol": 25.4, "entropy_at_298_K_J_per_mol_K": 230, "strongest_harmonic_infrared_bands_[cm⁻¹,km/mol]": [[786, 76], [1730, 846]], "atoms_Å": "Sn 0.000 0.000 0.000; H 1.169 0.105 -1.330; H 1.075 -1.102 0.882"}}, {"species": "CHF3", "name": "trifluoromethane", "formula": "CHF3", "smiles": "FC(F)F", "spin": "singlet"}], "run_times": ["search over shapes, conformers and spins, with the learned potential OrbMol-v2, 3 runs (3 to 8 atoms): 14 to 42 s each on 4 vCPUs (AMD EPYC).", "PBE0-D3(BJ) relaxations and vibrations, in the DFT code, 3 runs (3 to 8 atoms): 38 to 319 s each on 4 vCPUs (AMD EPYC).", "single points in four functionals, with PBE0's charges and bond orders, in the DFT code, 4 runs (3 to 8 atoms): 17 to 76 s each on 4 vCPUs (AMD EPYC).", "PBE0 single points without and with spin–orbit coupling, in the DFT code, 4 runs (3 to 8 atoms): 4 to 10 s each on 4 vCPUs (AMD EPYC).", "CCSD(T) in a triple-zeta basis, and MP2 in a quadruple-zeta one, in the DFT code, 2 runs (8 atoms): 53 to 62 s each on 8 vCPUs (AMD EPYC).", "CCSD(T) in a triple-zeta basis, and MP2 in a quadruple-zeta one, in the DFT code, 2 runs (3 to 5 atoms): 6 to 17 s each on 4 vCPUs (AMD EPYC).", "search for the saddle point, with the learned potential OrbMol-v2 (8 atoms): 68 s on 4 vCPUs (AMD EPYC).", "PBE0-D3(BJ) saddle search and vibrations, in the DFT code (8 atoms): 290 s on 4 vCPUs (AMD EPYC)."]}